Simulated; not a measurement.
{"formula": "NiCoP2O7", "space_group": "C2", "property": "electric field gradients and quadrupole couplings", "method": {"name": "r²SCAN+U (U = 2.4 eV on Ni and 2.3 eV on Co)", "program": "our DFT code", "known_error": "In our tests on 74 crystals, none a known magnet or with a U, 83 quadrupole couplings lay typically 10% from the measured ones, but small ones can be far off, and in four salts with nearly degenerate d orbitals Fe's Mössbauer splittings were mostly 1.6 to 3 times too large."}, "notes": ["The gradients are for atoms at rest. Vzz is the tensor's principal value of largest size. A coupling is the size of eQVzz/h, for the isotope's tabulated quadrupole moment Q (Stone, IAEA, INDC(NDS)-0833, 2021). A site's number counts its element's sites in the structure's order.", "The gradient at Ni is less sure than the known error says. In our repeats of gradients over 0.3 × 10²¹ V/m² that passed our other checks, our DFT code's and VASP's sizes differed by over a quarter at 17 of 48 sites of Ni and 12 of 44 of Ir, against 4% of all others.", "The gradients are those of the magnetic state, whose order, uneven filling of the orbitals or slight distortion can give a site a gradient or an asymmetry that the structure's symmetry forbids. Where it makes a site's atoms differ, the largest is given. An NQR line leaves out the hyperfine field of that order, which would split it.", "The remaining notes are on the crystal's structure and ground state.", "In our tests on oxides, the gap in r²SCAN with a U missed measured ones by 0.5 eV on average, and was about as often too wide as too narrow.", "r²SCAN+U can choose the wrong magnetic order, or give one to a crystal that really has none."], "caution": "The crystal's structure or ground state is in some doubt; see the notes after the results.", "values": {"sites": {"Ni": {"Vzz_1e21_V_per_m2": 3.07, "asymmetry": 0.19, "isotope": "61Ni", "quadrupole_coupling_size_MHz": 12.0, "highest_NQR_line_MHz": 6.06}, "Co": {"Vzz_1e21_V_per_m2": 8.96, "asymmetry": 0.13, "Vzz_axis": "at 61° to its shortest bond (to O)", "isotope": "59Co", "quadrupole_coupling_size_MHz": 91.0, "highest_NQR_line_MHz": 19.5}, "P": {"Vzz_1e21_V_per_m2": 6.44, "asymmetry": 0.03}, "O1": {"Vzz_1e21_V_per_m2": 15.3, "asymmetry": 0.11, "isotope": "17O", "quadrupole_coupling_size_MHz": 9.46, "highest_NQR_line_MHz": 2.83}, "O2": {"Vzz_1e21_V_per_m2": 9.78, "asymmetry": 0.68, "isotope": "17O", "quadrupole_coupling_size_MHz": 6.06, "highest_NQR_line_MHz": 1.69}, "O3": {"Vzz_1e21_V_per_m2": 9.25, "asymmetry": 0.73, "isotope": "17O", "quadrupole_coupling_size_MHz": 5.72, "highest_NQR_line_MHz": 1.58}, "O4": {"Vzz_1e21_V_per_m2": 9.2, "asymmetry": 0.76, "isotope": "17O", "quadrupole_coupling_size_MHz": 5.7, "highest_NQR_line_MHz": 1.57}}}, "structure": {"cell": {"a": 6.482, "b": 8.319, "c": 4.476, "beta": 103.02}, "sites": [["Ni", "2a", 0, 0, 0], ["Co", "2a", 0, 0.3722, 0], ["P", "4c", 0.2176, 0.6813, 0.4059], ["O", "2b", 0, 0.6611, 0.5], ["O", "4c", 0.1223, 0.1854, 0.2865], ["O", "4c", 0.2175, 0.8362, 0.2264], ["O", "4c", 0.2354, 0.5313, 0.2165]], "relaxed_in": "r²SCAN+U (U = 2.4 eV on Ni and 2.3 eV on Co)", "starting_structure": "a calculated one from the Open Quantum Materials Database"}, "ground_state": {"method": "r²SCAN+U", "program": "our DFT code", "energy_above_hull_meV_per_atom": 10, "magnetic_order": "antiferromagnetic"}, "notes_on_the_results": {"notes": ["By Löwdin's projections, Co's d orbitals hold 7.18 electrons, and dxy + dx²−y² − (dxz + dyz)/2 − dz² is +0.19, with z along the axis of Vzz. These counts move charge from anions to cations, so they compare only between sites with like neighbours, and to about 0.03 electron. A positive imbalance makes Vzz more positive, but uneven p orbitals, which aren't counted, often outweigh it.", "The remaining notes are on the crystal's structure and ground state.", "The electrons with a U may settle in several states, and this is the lowest that a search found in this cell."]}, "run_times": {"this_property": ["Our DFT code, r²SCAN+U single point with electric field gradients (22 atoms, 162 k-points, spin-polarised): 28 s on 16 vCPUs (AMD EPYC).", "Our DFT code, r²SCAN+U single point (22 atoms, 162 k-points, spin-polarised): 38 s on 16 vCPUs (AMD EPYC).", "Together these used 18 vCPU-minutes."]}}